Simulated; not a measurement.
{"formula": "Y5Al3C4", "space_group": "P4/mbm", "property": "Raman spectrum", "method": {"name": "harmonic modes at Γ, from force constants by perturbation theory in r²SCAN", "program": "The DFT code, with our own scripts for the modes and their symmetries", "known_error": "In our tests on 8 metals, half of 23 measured Raman lines were met within 2.1%, but three were 13 to 15% off."}, "notes": ["Only a few kinds of bond are examined in naming a mode's motion, so it may also stretch others.", "The lines' areas aren't calculated.", "The k-points can move a metal's low modes far: in our tests a denser mesh raised one by half in one metal, and made a large imaginary one real in another."], "caution": "Some of these results are doubtful; see the notes after them.", "values": {"lines_allowed_by_symmetry": 20, "strongest_line_cm-1": null, "strongest_line_percent_of_area": null, "strongest_line_efficiency_1e-9_per_cm_per_sr": null, "total_efficiency_1e-9_per_cm_per_sr": null, "lines": [{"frequency_cm-1": 69, "symmetry": "B1g", "kinetic_energy_and_motion": "Y 67%, Al 28%"}, {"frequency_cm-1": 110, "symmetry": "Eg", "kinetic_energy_and_motion": "Y 88%"}, {"frequency_cm-1": 126, "symmetry": "A1g", "kinetic_energy_and_motion": "Y 82%"}, {"frequency_cm-1": 144, "symmetry": "B1g", "kinetic_energy_and_motion": "Y 96%"}, {"frequency_cm-1": 148, "symmetry": "Eg", "kinetic_energy_and_motion": "Y 96%"}, {"frequency_cm-1": 172, "symmetry": "B2g", "kinetic_energy_and_motion": "Y 98%"}, {"frequency_cm-1": 210, "symmetry": "B2g", "kinetic_energy_and_motion": "Y 97%"}, {"frequency_cm-1": 222, "symmetry": "A1g", "kinetic_energy_and_motion": "Y 80%"}, {"frequency_cm-1": 230, "symmetry": "B1g", "kinetic_energy_and_motion": "Al 67%, Y 32%"}, {"frequency_cm-1": 235, "symmetry": "Eg", "kinetic_energy_and_motion": "Al 67%, C 20%"}, {"frequency_cm-1": 265, "symmetry": "A1g", "kinetic_energy_and_motion": "C 39%, Y 36%, Al 25%"}, {"frequency_cm-1": 288, "symmetry": "B2g", "kinetic_energy_and_motion": "Al 63%, C 35%"}, {"frequency_cm-1": 409, "symmetry": "B1g", "kinetic_energy_and_motion": "C 95%"}, {"frequency_cm-1": 430, "symmetry": "Eg", "kinetic_energy_and_motion": "C 96%"}, {"frequency_cm-1": 456, "symmetry": "B2g", "kinetic_energy_and_motion": "C 80%, Al 17%"}, {"frequency_cm-1": 468, "symmetry": "A1g", "kinetic_energy_and_motion": "Al 52%, C 47%; stretches Al–C"}, {"frequency_cm-1": 504, "symmetry": "B1g", "kinetic_energy_and_motion": "C 97%"}, {"frequency_cm-1": 554, "symmetry": "Eg", "kinetic_energy_and_motion": "C 77%, Al 23%; stretches Al–C"}, {"frequency_cm-1": 559, "symmetry": "A1g", "kinetic_energy_and_motion": "C 95%; stretches Al–C"}, {"frequency_cm-1": 579, "symmetry": "B2g", "kinetic_energy_and_motion": "C 81%, Al 19%; stretches Al–C"}], "optical_modes_by_where_symmetry_allows_them": {"Raman": "5A1g + 5B1g + 5B2g + 5Eg", "infrared": "5A2u + 13Eu", "neither Raman nor infrared": "2A1u + 5A2g + 5B1u + B2u"}}, "structure": {"cell": {"a": 10.904, "c": 3.514}, "sites": [["Y", "2c", 0, 0.5, 0.5], ["Y", "8i", 0.0504, 0.2293, 0], ["Al", "2b", 0, 0, 0.5], ["Al", "4h", 0.2043, 0.7043, 0.5], ["C", "4g", 0.1329, 0.6329, 0], ["C", "4h", 0.3378, 0.8378, 0.5]], "relaxed_in": "r²SCAN", "starting_structure": "a calculated one from the Materials Project"}, "ground_state": {"method": "r²SCAN", "program": "dft", "energy_above_hull_meV_per_atom": 10, "magnetic_order": "none"}, "notes_on_the_results": {"notes": ["In r²SCAN the crystal has no gap, so any laser would be in resonance.", "A separate calculation of its harmonic spectrum, by frozen waves, found no imaginary mode at its own wavevectors."]}, "run_times": {"this_property": ["r²SCAN DFPT Γ-point phonons with their ground state (24 atoms, 224 k-points): 23 min on 16 vCPUs (AMD EPYC)."]}}